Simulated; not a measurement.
{"title": "On α-AlF₃(01-12) with one added AlF₃ unit, one Al atom takes 2 THF", "sort": "ligand addition", "process": "A model of a step in thermal atomic layer etching. Materials and reagents are varied systematically, so this pair needn't be a known or workable etch.", "surface": "α-AlF₃(01-12) with one added AlF₃ unit. The reacting atom is the added Al. It starts with 5 F as neighbours, of which 1 F is terminal.", "notation": "Each energy is that of its equation's right side less the left, so it's negative where energy is released. What isn't in square brackets is a gas. THF is tetrahydrofuran.", "series": [{"series": "On fluorides and fluorinated surfaces, a metal atom takes 2 THF", "what_changes": "the surface", "here": "α-AlF₃(01-12) with one added AlF₃ unit"}, {"series": "On surfaces of AlF₃, a metal atom takes 2 THF", "what_changes": "the face or the site", "here": "α-AlF₃(01-12) with one added AlF₃ unit"}, {"series": "On α-AlF₃(01-12) with one added AlF₃ unit, one Al atom takes 2 of a neutral base", "what_changes": "the ligand", "here": "THF"}, {"series": "On α-AlF₃(01-12) with one added AlF₃ unit, one Al atom takes one THF after another", "what_changes": "their number", "here": 2}], "method": {"slab": "The slab was cut from the crystal, at r²SCAN+rVV10's lattice, as a stoichiometric and nonpolar one whose ending the learned potential PET-MAD chose. Both its sides were relaxed in r²SCAN+rVV10 before its lowest atoms were held. One formula unit was then put on top, in the lowest place that the potential found, as a model of a rough surface. For this record DFT relaxed all but the 56 held atoms of the slab's 196 (Al₄₉F₁₄₇), in a periodic cell of 13.87 by 13.87 Å at 88° (1.92 nm²) that is 32.5 Å high.", "dft": "Plane-wave PAW DFT in our DFT code, with a cutoff of 570 eV (around which the plane waves fade out), the Γ point alone, Gaussian smearing of 0.02 eV and a dipole correction. Each gas is one molecule in a box, at the same cutoff. Structures were converged on r²SCAN+rVV10's own forces, to 0.03 eV/Å unless a doubt says otherwise, by our optimiser, in which a learned potential only chooses the next point. Each energy is then a single point with a search for lower electronic states, magnetic ones included. The values in HSE06-D3(BJ), rev-vdW-DF2, RPBE and ωB97M-V are such single points on r²SCAN+rVV10's structures, and not those methods' own minima or saddles. RPBE has no dispersion term, so can put a state that dispersion binds, as it does a large adsorbed molecule, far too high.", "search": "Each changed surface was searched with the potential PET-MAD-S 1.6, learned from r²SCAN without spin, with D3(BJ) added, in 240 to 576 relaxations from random starts, short hot dynamics, ligands placed anew and hops of anions. Only forms in which every ligand is whole and bonded to the reacting atom, and no other metal atom has moved by over 1.6 Å, were counted. Those counts include a deeper search, from new starts and with more moves of anions, for the surface with 2 THF on its Al atom and the surface without its Al atom and 3 F. The vacancy was also searched without the limit on moves, which gained 0.1 eV at most. Molecules' shapes and spins were searched with the learned potential OrbMol-v2. DFT relaxed the lowest one or few of each, and its own lowest is given. A lower form may exist.", "crystal": "The bulk crystal is AlF₃ in the space group R-3c, relaxed in r²SCAN+rVV10, with a 5×5×5 mesh of k-points."}, "known_errors": ["This sort of step hasn't been checked against measurements on surfaces.", "A search with twice the effort and another seed led DFT to a form of one of the changed surfaces over 0.1 eV lower in 11 of 46 repeated cases (by up to 1.33 eV). Those repeats were made without any deeper search. On halides, slabs with 1.5 to 2.1 times the atoms changed 12 cases' energies by 0.076 eV on average (2.1% of their mean size), and by at most 0.22. VASP, on the same structures and where it found the same total moments, changed 26 cases' energies by 0.035 eV on average (1.3% of their mean size), and by at most 0.18. A finer k-mesh changed 24 cases' energies by 0.007 eV on average (0.2% of their mean size), and by at most 0.08.", "With two or more ligands on the atom, one search alone can miss a far lower form. ", "Molecules and crystals passed our check of the changes between like cases, against measured or tabulated enthalpies, which include the vibrations that these energies lack. r²SCAN+rVV10's mean errors, with their shares of the enthalpies' mean size, were 0.17 eV (5%) for 19 sublimations of halides, 0.10 eV (9%) for 13 gaseous dimers and adducts, 0.31 eV (33%) for 9 gas reactions that each exchange two to four F for Cl (half of it from InF₃ alone) and 0.33 eV (35%) for 4 reactions that form gaseous acetylacetonates. In the first two groups its values mostly lie above the enthalpies. On r²SCAN+rVV10's structures the four shares were 4, 8, 50 and 52% in HSE06-D3(BJ); 11, 10, 39 and 46% in rev-vdW-DF2; 43, 42, 41 and 53% in RPBE; 4, 5, 35 and 24% in ωB97M-V.", "Energies are electronic ones, extrapolated to no smearing, with no zero-point, thermal or entropy terms and no spin–orbit coupling. They hold for this slab and coverage, and the slab's size wasn't varied for this case.", "These are differences between minima. No barrier was calculated, nor any decomposition of the ligands, and each gas is the one written molecule, though some would condense or form larger ones."], "values": [{"quantity": "energy to take up the last ligand", "definition": "[the surface with 1 THF on its Al atom] + THF → [the surface with 2 THF on its Al atom]", "eV": {"r²SCAN+rVV10": -1.63, "HSE06-D3(BJ)": -1.59, "rev-vdW-DF2": -1.5, "RPBE": -0.82, "ωB97M-V": -1.63}, "agreement": "The 4 methods with dispersion agree on the sign, and span 0.13 eV, or 8% of r²SCAN+rVV10's value. RPBE, without dispersion, has the same sign as r²SCAN+rVV10."}, {"quantity": "energy for the atom to leave with its ligands", "definition": "[the surface with 2 THF on its Al atom] → [the surface without its Al atom and 3 F] + AlF₃(THF)₂", "eV": {"r²SCAN+rVV10": 3.67, "HSE06-D3(BJ)": 3.4, "rev-vdW-DF2": 3.15, "RPBE": 1.5, "ωB97M-V": 3.59}, "agreement": "The 4 methods with dispersion agree on the sign, and span 0.52 eV, or 14% of r²SCAN+rVV10's value. RPBE, without dispersion, has the same sign as r²SCAN+rVV10."}, {"quantity": "energy for the atom to leave as its plain halide", "definition": "[the starting surface] → [the surface without its Al atom and 3 F] + AlF₃", "eV": {"r²SCAN+rVV10": 3.51, "HSE06-D3(BJ)": 3.19, "rev-vdW-DF2": 2.85, "RPBE": 1.82, "ωB97M-V": 3.32}, "agreement": "The 4 methods with dispersion agree on the sign, and span 0.66 eV, or 19% of r²SCAN+rVV10's value. RPBE, without dispersion, has the same sign as r²SCAN+rVV10."}, {"quantity": "energy of the whole removal from this site", "definition": "[the starting surface] + 2 THF → [the surface without its Al atom and 3 F] + AlF₃(THF)₂", "eV": {"r²SCAN+rVV10": 0.88, "HSE06-D3(BJ)": 0.84, "rev-vdW-DF2": 0.59, "RPBE": 0.41, "ωB97M-V": 0.78}, "agreement": "The 4 methods with dispersion agree on the sign, and span 0.29 eV, or 33% of r²SCAN+rVV10's value. RPBE, without dispersion, has the same sign as r²SCAN+rVV10."}, {"quantity": "energy of the whole removal from the bulk crystal", "definition": "[one Al atom's share of the bulk crystal] + 2 THF → AlF₃(THF)₂", "eV": {"r²SCAN+rVV10": 0.8, "HSE06-D3(BJ)": 0.78, "rev-vdW-DF2": 0.57, "RPBE": 0.4, "ωB97M-V": 0.72}, "agreement": "The 4 methods with dispersion agree on the sign, and span 0.23 eV, or 29% of r²SCAN+rVV10's value. RPBE, without dispersion, has the same sign as r²SCAN+rVV10."}], "notes": ["In the search for the surface with 1 THF on its Al atom, the learned potential met a form 0.80 eV below its own lowest, in which a ligand was no longer bonded to the reacting atom, and which DFT didn't calculate. That form was passed over, so the state may be metastable.", "With 1 THF, 1 of the surface's own F has gone to a new site, and that state's energy includes this, on which the methods can differ much.", "In the search for the surface with 2 THF on its Al atom, the learned potential met a form 1.22 eV below its own lowest, in which a ligand was no longer bonded to the reacting atom, and which DFT didn't calculate. That form was passed over, so the state may be metastable."], "states": {"about": "All of these are r²SCAN+rVV10's, unless a key names another method. An atom's number is its place in the cell, and a bonded neighbour is any atom within about 1.3 times the sum of the covalent radii. A slab's gap and edges are those of the whole thin slab at its k-points, surface states and underside included, so they aren't the material's own. Where a molecule has no bound empty level, its LUMO is a state of its box. The dipole is the whole cell's, and is positive where its positive end is on top. Numbers differ from state to state. Positions are those of the reacting atom, its ligands and their bonded neighbours, or of the atoms around a vacancy, with the vacuum along +z.", "each": [{"state": "the starting surface", "formula": "Al₄₉F₁₄₇", "bonded_neighbours_Å": {"Al193": "F195 1.63, F181 1.83, F196 1.84, F194 1.84, F183 1.85"}, "bonds_that_tie_it_to_the_surface_Å": {"Al193": [1.83, 1.84, 1.84, 1.85]}, "bader_charges_e": {"Al193": 2.64}, "gap_eV": {"r²SCAN+rVV10": 6.67, "HSE06-D3(BJ)": 8.11}, "band_edges_from_the_vacuum_eV": {"r²SCAN+rVV10": {"highest_filled": -9.94, "lowest_empty": -3.27}, "HSE06-D3(BJ)": {"highest_filled": -11.13, "lowest_empty": -3.02}}, "dipole_e_Å": 0.18, "positions_Å": "F181 3.50 0.83 16.38; F183 1.04 3.36 16.57; Al193 2.30 2.06 16.99; F194 1.07 0.82 16.41; F195 2.34 2.02 18.61; F196 3.59 3.25 16.41"}, {"state": "the surface with 1 THF on its Al atom", "formula": "Al₄₉C₄H₈OF₁₄₇", "other_starts_relaxed_by_dft_lie_higher_by_eV": [0.08, 0.1, 0.15], "bonded_neighbours_Å": {"Al193": "F195 1.65, F181 1.78, F194 1.86, F196 1.86, O197 1.84"}, "bonds_that_tie_it_to_the_surface_Å": {"Al193": [1.78, 1.86, 1.86]}, "ligands'_bonds_to_metal_atoms_Å": ["THF: O197–Al193 1.84"], "rise_from_its_starting_place_Å": 0.28, "bader_charges_e": {"Al193": 2.63, "O197": -1.2, "sum over the ligands": 0.06}, "gap_eV": {"r²SCAN+rVV10": 5.91, "HSE06-D3(BJ)": 7.08}, "dipole_e_Å": 1.15}, {"state": "the surface with 2 THF on its Al atom", "formula": "Al₄₉C₈H₁₆O₂F₁₄₇", "other_starts_relaxed_by_dft_lie_higher_by_eV": [0.08, 0.11, 0.64], "bonded_neighbours_Å": {"Al193": "F195 1.65, F194 1.78, F181 1.83, O197 1.84, O210 1.91"}, "bonds_that_tie_it_to_the_surface_Å": {"Al193": [1.78, 1.83]}, "ligands'_bonds_to_metal_atoms_Å": ["THF: O197–Al193 1.84", "THF: O210–Al193 1.91"], "rise_from_its_starting_place_Å": 0.7, "bader_charges_e": {"Al193": 2.63, "O197": -1.22, "O210": -1.18, "sum over the ligands": 0.1}, "gap_eV": {"r²SCAN+rVV10": 6.13, "HSE06-D3(BJ)": 7.27}, "band_edges_from_the_vacuum_eV": {"r²SCAN+rVV10": {"highest_filled": -7.6, "lowest_empty": -1.47}, "HSE06-D3(BJ)": {"highest_filled": -8.5, "lowest_empty": -1.22}}, "dipole_e_Å": 2.13, "positions_Å": "F181 3.45 0.74 16.40; Al193 2.17 0.51 17.69; F194 1.05 0.15 16.35; F195 2.80 -0.84 18.41; O197 2.92 1.97 18.54; C198 4.38 1.93 18.86; C199 4.56 3.11 19.78; C200 3.58 4.14 19.22; C201 2.37 3.30 18.88; H202 4.56 0.95 19.31; H203 4.91 2.06 17.92; H204 4.31 2.84 20.81; H205 5.59 3.46 19.75; H206 3.33 4.91 19.94; H207 3.98 4.59 18.32; H208 1.71 3.14 19.74; H209 1.80 3.65 18.02; O210 0.58 0.65 18.74; C211 -0.54 1.57 18.44; C212 -1.70 0.99 19.20; C213 -1.48 -0.51 18.98; C214 0.01 -0.68 19.14; H215 -0.23 2.57 18.75; H216 -0.72 1.56 17.37; H217 -1.64 1.24 20.26; H218 -2.65 1.33 18.80; H219 -1.79 -0.78 17.97; H220 -2.03 -1.13 19.69; H221 0.43 -1.44 18.48; H222 0.33 -0.83 20.16"}, {"state": "THF", "formula": "C₄H₈O", "bader_charges_e": {"O1": -1.09}}, {"state": "the surface without its Al atom and 3 F", "formula": "Al₄₈F₁₄₄", "bonded_neighbours_Å": {"F180": "Al35 1.66", "F192": "Al45 1.66", "Al45": "F192 1.66, F173 1.84, F169 1.84, F182 1.85, F174 1.86, F168 1.90", "Al34": "F150 1.73, F173 1.76, F149 1.76, F148 1.76, F152 1.76", "Al47": "F146 1.73, F65 1.75, F169 1.76, F145 1.76, F175 1.76", "F182": "Al16 1.76, Al45 1.85", "Al16": "F101 1.73, F102 1.75, F100 1.76, F182 1.76, F103 1.76"}, "gap_eV": {"r²SCAN+rVV10": 6.76, "HSE06-D3(BJ)": 8.2}, "dipole_e_Å": 0.0, "positions_Å": "Al16 -2.95 3.88 14.53; Al34 3.98 3.88 14.53; Al45 0.55 3.86 14.92; Al47 0.38 0.41 14.53; F180 3.59 0.81 16.50; F182 -1.21 4.09 14.41; F192 0.24 4.27 16.49"}, {"state": "AlF₃(THF)₂", "formula": "AlC₈H₁₆O₂F₃", "bonded_neighbours_Å": {"Al1": "F4 1.68, F3 1.68, F2 1.69, O5 1.99, O18 1.99"}, "bader_charges_e": {"Al1": 2.62, "F2": -0.89, "F3": -0.88, "F4": -0.88, "O5": -1.17, "O18": -1.17}, "homo_lumo_gap_eV": {"r²SCAN+rVV10": 6.99, "HSE06-D3(BJ)": 7.6}, "positions_Å": "Al1 8.32 10.79 10.85; F2 8.92 9.72 9.69; F3 6.66 10.77 11.10; F4 9.46 11.75 11.62; O5 8.07 12.22 9.49; C6 7.10 12.01 8.43; C7 7.91 11.45 7.26; C8 9.35 11.95 7.52; C9 9.25 12.74 8.82; H10 6.67 12.99 8.20; H11 6.34 11.36 8.83; H12 7.88 10.36 7.28; H13 7.50 11.79 6.31; H14 10.02 11.10 7.64; H15 9.72 12.57 6.70; H16 9.07 13.81 8.63; H17 10.08 12.62 9.50; O18 8.53 9.43 12.29; C19 9.87 8.97 12.62; C20 10.06 7.70 11.80; C21 8.62 7.20 11.53; C22 7.73 8.22 12.22; H23 9.88 8.78 13.69; H24 10.55 9.79 12.38; H25 10.57 7.92 10.87; H26 10.66 6.97 12.36; H27 8.43 7.19 10.46; H28 8.44 6.20 11.92; H29 7.49 7.93 13.24; H30 6.82 8.48 11.69"}, {"state": "AlF₃", "formula": "AlF₃", "bonded_neighbours_Å": {"Al1": "F4 1.63, F3 1.63, F2 1.63"}, "bader_charges_e": {"Al1": 2.6, "F4": -0.87}}]}, "run_times": ["r²SCAN+rVV10 relaxation in our DFT code, with the learned potential PET-MAD choosing the steps, 11 runs (192 to 222 atoms): 95 to 700 s each on 16 vCPUs (AMD EPYC, Intel Xeon).", "r²SCAN+rVV10 single point in our DFT code, with a search for lower electronic states, 11 runs (192 to 222 atoms): 101 to 261 s each on 16 vCPUs (AMD EPYC, AMD EPYC 9755, Intel Xeon, Intel Xeon 6975P-C).", "search for low forms with the learned potential PET-MAD and D3(BJ), 7 runs (192 to 222 atoms): 4,066 to 8,592 s each on 16 vCPUs (AMD EPYC).", "search for low forms with the learned potential PET-MAD and D3(BJ) (196 atoms): 4,768 s on 32 vCPUs (AMD EPYC).", "rev-vdW-DF2 single point in our DFT code, with a search for lower electronic states, 5 runs (192 to 222 atoms): 75 to 165 s each on 16 vCPUs (AMD EPYC, AMD EPYC 9755, Intel Xeon 6975P-C).", "RPBE single point in our DFT code, with a search for lower electronic states, 5 runs (192 to 222 atoms): 63 to 234 s each on 16 vCPUs (AMD EPYC, Intel Xeon, Intel Xeon 6975P-C).", "HSE06-D3(BJ) single point in our DFT code, with a search for lower electronic states (196 atoms): 17 s on one H200.", "ωB97M-V single point in our DFT code, with a search for lower electronic states (196 atoms): 52 s on one H200.", "HSE06-D3(BJ) single point in our DFT code, with a search for lower electronic states, 3 runs (192 to 209 atoms): 418 to 976 s each on 16 vCPUs (AMD EPYC, AMD EPYC 9755).", "a run of our DFT code that needed more memory (209 atoms): 610 s on 16 vCPUs (AMD EPYC).", "ωB97M-V single point in our DFT code, with a search for lower electronic states, 2 runs (209 to 222 atoms): 54 to 56 s each on one H100.", "HSE06-D3(BJ) single point in our DFT code, with a search for lower electronic states (222 atoms): 23 s on one H100.", "search for a molecule's low forms with the learned potential OrbMol-v2, 3 runs (4 to 30 atoms): 20 to 111 s each on 8 vCPUs (AMD EPYC, Intel Xeon).", "r²SCAN+rVV10 relaxation of a molecule in our DFT code, with the learned potential OrbMol-v2 choosing the steps, 3 runs (4 to 30 atoms): 13 to 54 s each on 16 vCPUs (AMD EPYC).", "r²SCAN+rVV10 single point of a molecule in our DFT code, with a search for lower electronic states, 2 runs (4 to 13 atoms): 29 to 41 s each on 8 vCPUs (AMD EPYC).", "rev-vdW-DF2 single point of a molecule in our DFT code, with a search for lower electronic states, 2 runs (4 to 13 atoms): 18 to 26 s each on 8 vCPUs (AMD EPYC).", "RPBE single point of a molecule in our DFT code, with a search for lower electronic states, 2 runs (4 to 13 atoms): 10 to 13 s each on 8 vCPUs (AMD EPYC).", "HSE06-D3(BJ) single point of a molecule in our DFT code, with a search for lower electronic states, 2 runs (4 to 13 atoms): 20 to 38 s each on 8 vCPUs (AMD EPYC).", "a run of our DFT code that needed more memory (13 atoms): 41 s on 8 vCPUs (AMD EPYC).", "ωB97M-V single point of a molecule in our DFT code, with a search for lower electronic states (13 atoms): 18 s on one H200.", "ωB97M-V single point in our DFT code, with a search for lower electronic states, 2 runs (192 atoms): 1,727 to 2,219 s each on 16 vCPUs (AMD EPYC).", "r²SCAN+rVV10 single point of a molecule in our DFT code, with a search for lower electronic states (30 atoms): 54 s on 16 vCPUs (AMD EPYC).", "rev-vdW-DF2 single point of a molecule in our DFT code, with a search for lower electronic states (30 atoms): 40 s on 16 vCPUs (AMD EPYC).", "RPBE single point of a molecule in our DFT code, with a search for lower electronic states (30 atoms): 23 s on 16 vCPUs (AMD EPYC).", "HSE06-D3(BJ) single point of a molecule in our DFT code, with a search for lower electronic states (30 atoms): 74 s on 16 vCPUs (AMD EPYC).", "ωB97M-V single point of a molecule in our DFT code, with a search for lower electronic states (30 atoms): 255 s on 16 vCPUs (Intel Xeon).", "ωB97M-V single point of a molecule in our DFT code, with a search for lower electronic states (4 atoms): 63 s on 8 vCPUs (AMD EPYC).", "r²SCAN+rVV10 single point of the bulk crystal in our DFT code, with a search for lower electronic states (8 atoms): 4 s on 16 vCPUs (AMD EPYC).", "rev-vdW-DF2 single point of the bulk crystal in our DFT code, with a search for lower electronic states (8 atoms): 4 s on 16 vCPUs (AMD EPYC).", "RPBE single point of the bulk crystal in our DFT code, with a search for lower electronic states (8 atoms): 3 s on 16 vCPUs (AMD EPYC).", "HSE06-D3(BJ) single point of the bulk crystal in our DFT code, with a search for lower electronic states (8 atoms): 42 s on 16 vCPUs (AMD EPYC).", "ωB97M-V single point of the bulk crystal in our DFT code, with a search for lower electronic states (8 atoms): 23 s on one H200."]}